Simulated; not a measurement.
{"material": "Ru(0001) on WSi₂(110) (molybdenum disilicide structure)", "family": "metal films on ceramics with which they would react", "design": {"metal": "Ru(0001)", "substrate": "WSi2(110)"}, "interface": "Ru(0001) on WSi₂(110) (molybdenum disilicide structure)", "metal_structure": "hcp", "model": "A clean film on a clean face, at 0 K. It is strained to a common cell with at least six of its atoms to a layer, and never to a smaller one or a multiple of that, even where the two lattices match, so it usually meets the face at many different sites. The work of adhesion is the work to part them, or twice the metal's surface energy if that is less. The contact angle follows from it by the Young–Dupré equation.", "method": "r²SCAN+rVV10 with PAW at 450 eV, in the DFT code. The learned potential PET-MAD searched for the face's reconstruction and the film's placing, and DFT relaxed the lowest that it found, with the ceramic's lower half held and the film's outer layers rigid. There is no dipole correction. Each material's crystal and surface energy, and an insulator's band edges, were calculated once beforehand, and aren't among this design's timed runs.", "check_against_measurements": {"summary": "This method failed its check. On 45 pairs that would react, changes in the work of adhesion were 1.3 J/m² from those of liquid drops, mostly read at second hand, where 0.45 was allowed and predicting none gives 0.94. Under half of the large changes had the right sign. The drops' works were divided by 0.78, for temperature. A real drop lies on the products of its reaction, while this film lies on the unreacted crystal. The angle was not scored, and the height and any barrier are unchecked.", "properties": {}}, "work_of_adhesion_J_per_m2": 5.47, "work_to_part_J_per_m2": 5.47, "work_to_part_before_sides_relax_J_per_m2": 5.91, "work_to_part_by_PET_MAD_J_per_m2": 4.38, "given_back_as_sides_relax_J_per_m2": {"film": 0.35, "ceramic": 0.1}, "contact_angle_degrees": 47, "metal_surface_energy_J_per_m2": 3.24, "ceramic_surface_energy_mean_of_both_faces_J_per_m2": 2.69, "first_layer_above_highest_ceramic_atom_angstrom": 2.02, "first_layer_to_nearest_ceramic_atom": {"Ru–W": {"least_angstrom": 2.63, "mean_angstrom": 2.75, "film_atoms": 17, "film_atoms_near_the_least": 17, "near_means_within_angstrom": 0.35}, "Ru–Si": {"least_angstrom": 2.35, "mean_angstrom": 2.52, "film_atoms": 17, "film_atoms_near_the_least": 17, "near_means_within_angstrom": 0.35}}, "in_the_top_angstrom_of_a_cell_of_the_bare_face": "2 Si and 1 W", "area_angstrom2": 106.0, "film_principal_strains": [0.0521, -0.058], "angle_as_laid_between_film_shortest_in_plane_bond_and_face_shortest_repeat_degrees": 24.5, "k_mesh": [6, 1, 1], "crystals": ["WSi₂ is indexed in I4/mmm, with a = 3.205 Å, c = 7.796 Å, as DFT relaxed it. It started from the Crystallography Open Database's entry 1532195, which PET-MAD relaxed first."], "structure_relaxed_by_PET_MAD": {"cell_angstrom": [[4.509, 0.0, 0.0], [-0.146, 23.512, 0.0], [0.0, 0.0, 26.466]], "elements": ["W", "W", "W", "W", "W", "W", "Si", "Si", "Si", "Si", "Si", "Si", "Si", "Si", "Si", "Si", "Si", "Si", "W", "W", "W", "W", "W", "W", "Si", "Si", "Si", "Si", "Si", "Si", "Si", "Si", "Si", "Si", "Si", "Si", "W", "W", "W", "W", "W", "W", "Si", "Si", "Si", "Si", "Si", "Si", "Si", "Si", "Si", "Si", "Si", "Si", "W", "W", "W", "W", "W", "W", "Si", "Si", "Si", "Si", "Si", "Si", "Si", "Si", "Si", "Si", "Si", "Si", "Ru", "Ru", "Ru", "Ru", "Ru", "Ru", "Ru", "Ru", "Ru", "Ru", "Ru", "Ru", "Ru", "Ru", "Ru", "Ru", "Ru", "Ru", "Ru", "Ru", "Ru", "Ru", "Ru", "Ru", "Ru", "Ru", "Ru", "Ru", "Ru", "Ru", "Ru", "Ru", "Ru", "Ru", "Ru", "Ru", "Ru", "Ru", "Ru", "Ru", "Ru", "Ru", "Ru", "Ru", "Ru", "Ru", "Ru", "Ru", "Ru", "Ru", "Ru", "Ru", "Ru", "Ru", "Ru", "Ru", "Ru", "Ru", "Ru", "Ru", "Ru", "Ru", "Ru", "Ru", "Ru", "Ru", "Ru", "Ru"], "positions_angstrom": [[3.272, 17.633, 5.678], [0.994, 21.552, 5.678], [3.321, 9.796, 5.678], [1.042, 13.714, 5.678], [3.37, 1.958, 5.678], [1.091, 5.877, 5.678], [1.045, 18.96, 5.501], [3.275, 22.879, 5.501], [1.094, 11.122, 5.501], [3.324, 15.041, 5.501], [1.142, 3.285, 5.501], [3.372, 7.204, 5.501], [0.99, 16.307, 5.5], [3.22, 20.225, 5.5], [1.039, 8.469, 5.5], [3.269, 12.388, 5.5], [1.088, 0.632, 5.5], [3.318, 4.55, 5.5], [-0.097, 15.675, 7.82], [2.133, 19.594, 7.82], [-0.049, 7.838, 7.82], [2.181, 11.756, 7.82], [0.0, 0.0, 7.82], [2.23, 3.919, 7.82], [2.159, 16.987, 7.82], [-0.12, 20.906, 7.82], [2.208, 9.15, 7.82], [-0.071, 13.068, 7.82], [2.256, 1.312, 7.82], [-0.023, 5.231, 7.82], [4.386, 18.282, 7.82], [2.107, 22.201, 7.82], [4.434, 10.444, 7.82], [2.155, 14.363, 7.82], [4.483, 2.607, 7.82], [2.204, 6.526, 7.82], [3.282, 17.62, 10.082], [1.005, 21.544, 10.095], [3.297, 9.81, 10.059], [1.038, 13.708, 10.067], [3.376, 1.968, 10.094], [1.084, 5.891, 10.066], [1.018, 18.928, 10.076], [3.256, 22.853, 10.08], [1.045, 11.107, 10.055], [3.285, 15.015, 10.051], [1.118, 3.278, 10.085], [3.319, 7.192, 10.047], [1.032, 16.323, 10.067], [3.274, 20.232, 10.085], [1.062, 8.5, 10.045], [3.291, 12.407, 10.065], [1.129, 0.65, 10.093], [3.352, 4.584, 10.064], [-0.109, 15.635, 12.244], [2.158, 19.548, 12.271], [-0.076, 7.876, 12.216], [2.148, 11.747, 12.284], [-0.151, 23.511, 12.308], [2.277, 3.964, 12.291], [2.164, 16.899, 12.424], [-0.089, 20.853, 12.502], [2.182, 9.113, 12.328], [-0.06, 12.989, 12.335], [2.24, 1.403, 12.393], [-0.074, 5.369, 12.312], [4.438, 18.191, 12.43], [2.19, 22.097, 12.342], [4.364, 10.52, 12.312], [2.13, 14.391, 12.331], [4.554, 2.583, 12.37], [2.189, 6.606, 12.428], [4.474, 1.352, 14.651], [6.624, -0.042, 14.272], [4.676, 4.055, 14.256], [6.851, 2.731, 14.666], [5.073, 6.888, 14.555], [7.088, 5.443, 14.623], [5.368, 9.673, 14.279], [7.519, 8.333, 14.616], [5.561, 12.465, 14.651], [7.738, 11.068, 14.652], [5.768, 15.22, 14.603], [7.892, 13.804, 14.292], [6.006, 18.009, 14.538], [3.616, 16.613, 14.572], [6.219, 20.77, 14.58], [3.841, 19.352, 14.523], [4.122, 22.155, 14.654], [5.354, 2.711, 16.703], [7.478, 1.277, 16.711], [5.592, 5.41, 16.698], [7.762, 4.065, 16.693], [5.875, 8.238, 16.654], [8.017, 6.848, 16.682], [6.12, 10.98, 16.67], [3.771, 9.6, 16.694], [6.38, 13.783, 16.672], [3.977, 12.401, 16.687], [6.594, 16.535, 16.684], [4.214, 15.14, 16.65], [6.851, 19.308, 16.658], [4.47, 17.928, 16.67], [7.089, 22.083, 16.686], [4.711, 20.667, 16.701], [5.14, -0.064, 16.689], [4.516, 1.335, 18.838], [6.646, -0.048, 18.838], [4.764, 4.102, 18.838], [6.894, 2.718, 18.838], [5.012, 6.868, 18.838], [7.142, 5.485, 18.838], [5.26, 9.634, 18.838], [7.391, 8.251, 18.838], [5.508, 12.4, 18.838], [7.639, 11.017, 18.838], [5.756, 15.166, 18.838], [7.887, 13.783, 18.838], [6.004, 17.932, 18.838], [3.626, 16.549, 18.838], [6.252, 20.699, 18.838], [3.874, 19.316, 18.838], [4.122, 22.082, 18.838], [5.392, 2.718, 20.966], [7.522, 1.335, 20.966], [5.64, 5.485, 20.966], [7.77, 4.102, 20.966], [5.888, 8.251, 20.966], [8.018, 6.868, 20.966], [6.136, 11.017, 20.966], [3.757, 9.634, 20.966], [6.384, 13.783, 20.966], [4.005, 12.4, 20.966], [6.632, 16.549, 20.966], [4.253, 15.166, 20.966], [6.88, 19.316, 20.966], [4.501, 17.932, 20.966], [7.128, 22.082, 20.966], [4.749, 20.699, 20.966], [5.143, -0.048, 20.966]]}, "structure_relaxed_by_DFT": {"cell_angstrom": [[4.509, 0.0, 0.0], [-0.146, 23.512, 0.0], [0.0, 0.0, 26.466]], "elements": ["W", "W", "W", "W", "W", "W", "Si", "Si", "Si", "Si", "Si", "Si", "Si", "Si", "Si", "Si", "Si", "Si", "W", "W", "W", "W", "W", "W", "Si", "Si", "Si", "Si", "Si", "Si", "Si", "Si", "Si", "Si", "Si", "Si", "W", "W", "W", "W", "W", "W", "Si", "Si", "Si", "Si", "Si", "Si", "Si", "Si", "Si", "Si", "Si", "Si", "W", "W", "W", "W", "W", "W", "Si", "Si", "Si", "Si", "Si", "Si", "Si", "Si", "Si", "Si", "Si", "Si", "Ru", "Ru", "Ru", "Ru", "Ru", "Ru", "Ru", "Ru", "Ru", "Ru", "Ru", "Ru", "Ru", "Ru", "Ru", "Ru", "Ru", "Ru", "Ru", "Ru", "Ru", "Ru", "Ru", "Ru", "Ru", "Ru", "Ru", "Ru", "Ru", "Ru", "Ru", "Ru", "Ru", "Ru", "Ru", "Ru", "Ru", "Ru", "Ru", "Ru", "Ru", "Ru", "Ru", "Ru", "Ru", "Ru", "Ru", "Ru", "Ru", "Ru", "Ru", "Ru", "Ru", "Ru", "Ru", "Ru", "Ru", "Ru", "Ru", "Ru", "Ru", "Ru", "Ru", "Ru", "Ru", "Ru", "Ru", "Ru"], "positions_angstrom": [[3.272, 17.633, 5.678], [0.994, 21.552, 5.678], [3.321, 9.796, 5.678], [1.042, 13.714, 5.678], [3.37, 1.958, 5.678], [1.091, 5.877, 5.678], [1.045, 18.96, 5.501], [3.275, 22.879, 5.501], [1.094, 11.122, 5.501], [3.324, 15.041, 5.501], [1.142, 3.285, 5.501], [3.372, 7.204, 5.501], [0.99, 16.307, 5.5], [3.22, 20.225, 5.5], [1.039, 8.469, 5.5], [3.269, 12.388, 5.5], [1.088, 0.632, 5.5], [3.318, 4.55, 5.5], [-0.097, 15.675, 7.82], [2.133, 19.594, 7.82], [-0.049, 7.838, 7.82], [2.181, 11.756, 7.82], [0.0, 0.0, 7.82], [2.23, 3.919, 7.82], [2.159, 16.987, 7.82], [-0.12, 20.906, 7.82], [2.208, 9.15, 7.82], [-0.071, 13.068, 7.82], [2.256, 1.312, 7.82], [-0.023, 5.231, 7.82], [4.386, 18.282, 7.82], [2.107, 22.201, 7.82], [4.434, 10.444, 7.82], [2.155, 14.363, 7.82], [4.483, 2.607, 7.82], [2.204, 6.526, 7.82], [3.288, 17.614, 10.085], [1.01, 21.543, 10.098], [3.302, 9.819, 10.079], [1.048, 13.707, 10.079], [3.374, 1.967, 10.116], [1.081, 5.896, 10.081], [1.02, 18.926, 10.093], [3.254, 22.848, 10.106], [1.051, 11.11, 10.071], [3.288, 15.018, 10.07], [1.114, 3.284, 10.104], [3.319, 7.2, 10.061], [1.034, 16.323, 10.073], [3.279, 20.228, 10.084], [1.067, 8.506, 10.068], [3.299, 12.415, 10.075], [1.127, 0.646, 10.108], [3.352, 4.591, 10.092], [-0.109, 15.648, 12.245], [2.163, 19.551, 12.256], [-0.067, 7.89, 12.23], [2.166, 11.771, 12.288], [-0.161, 23.502, 12.315], [2.267, 3.971, 12.303], [2.172, 16.913, 12.448], [-0.08, 20.826, 12.518], [2.19, 9.156, 12.376], [-0.053, 13.024, 12.355], [2.223, 1.4, 12.406], [-0.085, 5.394, 12.357], [4.438, 18.197, 12.456], [2.186, 22.066, 12.373], [4.388, 10.53, 12.35], [2.127, 14.41, 12.358], [4.529, 2.581, 12.404], [2.178, 6.624, 12.477], [4.484, 1.324, 14.632], [6.62, -0.063, 14.272], [4.702, 4.064, 14.274], [6.852, 2.71, 14.641], [5.03, 6.852, 14.576], [7.068, 5.396, 14.618], [5.255, 9.556, 14.348], [7.478, 8.293, 14.6], [5.529, 12.409, 14.624], [7.71, 11.058, 14.628], [5.725, 15.184, 14.612], [7.886, 13.813, 14.318], [6.013, 18.034, 14.548], [3.594, 16.563, 14.602], [6.212, 20.719, 14.587], [3.797, 19.315, 14.553], [4.126, 22.148, 14.645], [5.349, 2.68, 16.708], [7.481, 1.268, 16.714], [5.589, 5.403, 16.71], [7.741, 4.036, 16.711], [5.855, 8.206, 16.679], [7.994, 6.811, 16.694], [6.112, 10.959, 16.693], [3.744, 9.582, 16.687], [6.352, 13.726, 16.682], [3.966, 12.37, 16.7], [6.576, 16.504, 16.7], [4.203, 15.117, 16.692], [6.835, 19.279, 16.702], [4.456, 17.886, 16.688], [7.077, 22.05, 16.698], [4.7, 20.648, 16.711], [5.13, -0.09, 16.704], [4.505, 1.314, 18.807], [6.635, -0.069, 18.807], [4.753, 4.081, 18.807], [6.883, 2.698, 18.807], [5.001, 6.847, 18.807], [7.131, 5.464, 18.807], [5.249, 9.613, 18.807], [7.379, 8.23, 18.807], [5.497, 12.379, 18.807], [7.627, 10.996, 18.807], [5.745, 15.145, 18.807], [7.875, 13.762, 18.807], [5.993, 17.912, 18.807], [3.614, 16.528, 18.807], [6.241, 20.678, 18.807], [3.863, 19.295, 18.807], [4.111, 22.061, 18.807], [5.38, 2.698, 20.935], [7.511, 1.314, 20.935], [5.628, 5.464, 20.935], [7.759, 4.081, 20.935], [5.876, 8.23, 20.935], [8.007, 6.847, 20.935], [6.124, 10.996, 20.935], [3.746, 9.613, 20.935], [6.372, 13.762, 20.935], [3.994, 12.379, 20.935], [6.62, 16.528, 20.935], [4.242, 15.145, 20.935], [6.868, 19.295, 20.935], [4.49, 17.912, 20.935], [7.116, 22.061, 20.935], [4.738, 20.678, 20.935], [5.132, -0.069, 20.935]]}, "notes_on_the_results": {"warnings": ["The ceramic itself would cleave for less than the work of adhesion, at 5.38 J/m².", "By PET-MAD's energies of known phases, these two would react, by 0.34 eV an atom. This is their contact before any new phase has grown."]}, "run_times": ["search of a film's placings with PET-MAD (140 atoms): 90 s on 16 vCPUs (Intel Xeon).", "r²SCAN+rVV10 relaxation of a slab, 5 runs (68 to 140 atoms): 75 to 393 s each on 16 vCPUs (AMD EPYC, Intel Xeon)."]}